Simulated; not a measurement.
{"formula": "ScCo2", "space_group": "Fd-3m", "property": "surface energy and work function", "of": {"face": "(1 1 0)", "terminations": ["ScCo, with Co at 1.22 Å beneath it as cut", "Co, with ScCo at 1.22 Å beneath it as cut"]}, "method": {"name": "r²SCAN on a slab", "program": "dft", "known_error": "In our r²SCAN tests on four faces of Fe and Ni, work functions were 0.25 to 1.0 eV too low, and Fe's mean surface energy matched measurement; other magnets' are untested."}, "notes": ["The slab was started in the crystal's magnetic order, and no other was tried at the face.", "The surface stress is rough: in our test on one face of a metal, it went from 0.8 to 1.9 N/m with the mesh and the thickness.", "The moments are sizes, for each element's outermost atoms, however deep those lie. Each is within a sphere whose radius is about 0.4 of its atom's shortest bond, so a change in that bond at the face changes the value by that alone.", "The cut breaks 41.6 Sc–Co (2.86 Å), 17.8 Co–Co (2.44 Å) and 5.9 Sc–Sc (2.99 Å) bonds per nm², for the two new faces together.", "The slab's two sides differ, so its energy and stress are their means, and any pair of numbers is in the order of the terminations.", "The slab is bare and stoichiometric. A learned potential (PET-OMat) chose its cut and starting positions, from which r²SCAN relaxed it, with its middle held. A reconstruction may have been missed, and no other thickness was tried.", "The remaining notes are on the crystal's structure and ground state.", "r²SCAN can give a metal moments that are too large, or that the real one lacks, and can choose the wrong order."], "structure": {"origin_choice": 2, "cell": {"a": 6.897}, "sites": [["Sc", "8a", 0.125, 0.125, 0.125], ["Co", "16d", 0.5, 0.5, 0.5]], "relaxed_in": "r²SCAN", "starting_structure": "a measured one from the Crystallography Open Database", "slab": {"atoms": 30, "thickness_A": 12.2, "surface_cell": {"a": 4.88, "b": 6.9, "gamma": 90.0}}}, "values": {"mean_surface_energy_J_per_m2": 2.2, "work_function_eV": [3.36, 4.0], "mean_tensile_surface_stress_averaged_over_directions_N_per_m": 0.7, "outer_atoms_move_out_from_slab_middle_A": [{"Sc": 0.1, "Co": -0.29}, {"Co": -0.15}], "moment_within_spheres_of_topmost_atoms_μB": [{"Sc": 0.42, "Co": 1.57}, {"Sc": 0.4, "Co": 1.95}], "their_moment_within_spheres_in_the_crystal_μB": [{"Sc": 0.43, "Co": 1.53}, {"Sc": 0.43, "Co": 1.53}]}, "ground_state": {"method": "r²SCAN", "program": "dft", "energy_above_hull_meV_per_atom": 0, "magnetic_order": "ferromagnetic"}, "notes_on_the_results": {"notes": ["Another cut of this face gives 2.17 J/m², as the mean of its two sides.", "Another cut of this face gives 2.16 J/m²."]}, "run_times": {"this_property": ["The learned potential PET-OMat, first guess at the structure, which DFT may not use (6 atoms): 7 s on 4 vCPUs (Intel Xeon).", "The learned potential PET-OMat, screening and relaxations of candidate slabs, 3 runs (at most 96 atoms): from 32 s (1 face) to 98 s (7 faces) on 16 vCPUs (Intel Xeon), summing to 3.0 min.", "r²SCAN relaxation in a fixed cell (18 atoms, 64 k-points, spin-polarised, cell with vacuum, 4 steps): 3.1 min on 4 vCPUs (Intel Xeon Platinum 8488C).", "r²SCAN relaxation in a fixed cell, 6 runs (spin-polarised, cell with vacuum): from 66 s (18 atoms, 64 k-points, 5 steps) to 10 min (60 atoms, 24 k-points, 6 steps) on 16 vCPUs, summing to 25 min.", "r²SCAN relaxation in a fixed cell (30 atoms, 48 k-points, spin-polarised, cell with vacuum, 6 steps): 8 s on one H100 GPU.", "r²SCAN single point, 4 runs (spin-polarised): from 87 s (18 atoms, 144 k-points, cell with vacuum) to 9.1 min (6 atoms, 2,592 k-points) on 4 vCPUs, summing to 14 min.", "r²SCAN single point, 10 runs (spin-polarised): from 39 s (12 atoms, 1,216 k-points) to 10 min (60 atoms, 48 k-points, cell with vacuum) on 16 vCPUs, summing to 30 min.", "r²SCAN single point (30 atoms, 96 k-points, spin-polarised, cell with vacuum): 7 s on one H100 GPU.", "Together these used 17 vCPU-hours and 15 s of an H100.", "These runs were for 8 cuts of its faces together."]}}